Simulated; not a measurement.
{"formula": "RuO2", "space_group": "Pa-3", "property": "magnetic ground state among collinear orders", "method": {"name": "r²SCAN", "program": "dft", "known_error": "On oxides and halides that come out as metals without a U in our tests, it told rightly whether a magnet has a net moment or is an antiferromagnet in 25 of 44, and gave moments to 32 of 38 that have no magnetic order."}, "notes": ["The moments are spins alone, and a site's is that within a sphere whose radius is about 0.4 of its atom's shortest bond. That holds only a third to three quarters of a 4d or 5d ion's spin.", "A real form can lie above another if it is made at high pressure or temperature. DFT can also misrank two forms, as r²SCAN puts rutile above anatase, and hcp Co above bcc.", "Without a U, r²SCAN can turn an insulating oxide or halide with moments into a metal.", "r²SCAN can give a metal moments that are too large, or that the real one lacks, and can choose the wrong order."], "caution": "Some of these results are doubtful; see the notes after them.", "structure": {"cell": {"a": 4.848}, "sites": [["Ru", "4a", 0, 0, 0], ["O", "8c", 0.3503, 0.3503, 0.3503]], "relaxed_in": "r²SCAN", "starting_structure": "a calculated one from the Materials Project"}, "values": {"magnetic_order": "antiferromagnetic", "kind_of_order_is_decided_in_this_method": true, "net_moment_μB_per_formula_unit": 0.0, "site_moments_μB": {"Ru": [0.57, -0.57]}, "list_of_orders": [{"order": "the ground state's order (spins opposed in 2/3 of the Ru–Ru pairs at 3.42 Å and none at 4.84 Å)", "energy_meV_per_magnetic_atom": -2.1}, {"order": "parallel spins on Ru (0.3 μB on only 1/4 of the Ru)", "energy_meV_per_magnetic_atom": 0.0}, {"order": "no moments", "energy_meV_per_magnetic_atom": 0}]}, "ground_state": {"method": "r²SCAN", "program": "dft", "energy_above_hull_meV_per_atom": 74}, "notes_on_the_results": {"notes": ["By their coarse meshes of k-points, the list's energies can be several meV off.", "The crystal lies 74 meV per atom above another structure of this formula, a measured one (COD 9007541) in space group P4_2/mnm.", "Spins are opposed in 2/3 of the Ru–Ru pairs at 3.43 Å and in none at 4.85 Å. The spins form alternating (100) layers, 2.4 Å apart.", "This is the lowest state found from eight collinear starts. The list's distances and energies, per Ru, are from rougher runs with fewer k-points, on the structure relaxed from parallel spins. With the two compared states relaxed and with the full k-points, this state lies 5.9 meV per Ru below the state without moments.", "The ground state leaves out spin–orbit coupling, which is strong on Ru, and can change or remove the moments, and with them the order and any gap."]}}